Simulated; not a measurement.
{"formula": "PbTi2O6", "space_group": "C2/m", "property": "self-trapping of a carrier as a small polaron", "of": {"carrier": "electron"}, "method": {"name": "r²SCAN supercell at one k-point, searched from several distortions in PBEsol, with the carrier's self-interaction avoided by taking its energy from an orbital of the distorted, neutral cell and its forces from a run with a twentieth of it", "program": "VASP 6.6.1, with our DFT code for the permittivities", "known_error": "In 34 cases in oxides and halides, of which only three were free holes, it agreed with measurement on whether a carrier traps itself."}, "notes": ["A starting distortion around a single atom was calculated for Pb and Ti, and for no other element.", "Only a few of the crystal's bonds and sites were distorted, so a trap elsewhere isn't ruled out.", "The values leave out spin–orbit coupling.", "The remaining notes are on the crystal's structure and ground state.", "The gap in r²SCAN is typically 20 to 30% too narrow, by our tests."], "structure": {"cell": {"a": 9.827, "b": 3.657, "c": 6.711, "beta": 115.84}, "sites": [["Pb", "2a", 0, 0, 0], ["Ti", "4i", 0.177, 0, 0.6155], ["O", "4i", 0.0156, 0, 0.6932], ["O", "4i", 0.2899, 0, 0.4145], ["O", "4i", 0.3484, 0, 0.8946]], "relaxed_in": "r²SCAN", "starting_structure": "a calculated one, made by putting other elements into a structure from the Materials Project or the Crystallography Open Database and relaxing it with the learned potential PET-OMat"}, "values": {"trapping_energy_eV": 0.0}, "ground_state": {"method": "r²SCAN", "program": "our DFT code", "energy_above_hull_meV_per_atom": 17, "magnetic_order": "none"}, "notes_on_the_results": {"notes": ["The supercell has 72 atoms, and its images lie 9.8 Å apart. In that cell, at one mean-value k-point, away from Γ, VASP relaxed three starting distortions with PBEsol, in which none bound the electron, and then the likeliest of them with r²SCAN. In r²SCAN, at that k-point, the undistorted cell's lowest empty orbital is 36% on O, 36% on Pb and 28% on Ti, counting only what lies within spheres about the atoms, which would miss much of it if it is s-like.", "No self-trapped electron was found. From the likeliest starting structure it spread too far to count as localised in both functionals, even when the forces that it exerts on the atoms were artificially increased. So the trapping energy is given as 0. A large polaron, wider than the cell, isn't ruled out."]}, "run_times": {"this_property": ["Our DFT code, r²SCAN single point (9 atoms, 100 k-points): 9 s on 4 vCPUs (Intel Xeon Platinum 8488C).", "Our DFT code, r²SCAN DFPT Γ-point phonons, permittivity and Born charges with their ground state (9 atoms, 144 k-points, further k-points of its own for the field's response): 31 s on 16 vCPUs (AMD EPYC).", "pydefect, finite-size charge corrections: 2 s on 4 vCPUs (Intel Xeon)."]}}